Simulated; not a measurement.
{"formula": "GdBiO4", "space_group": "C2/c", "property": "lattice thermal conductivity", "of": {"temperature_K": 600}, "method": {"name": "the phonons' Boltzmann equation with three-phonon, four-phonon and isotope scattering but none by spins, and wave-like tunnelling between branches, on forces from r²SCAN", "program": "The DFT code, phono3py 4.13 and FourPhonon 1.3, with our own scripts for the force constants", "known_error": "In our test of r²SCAN near 300 K on 7 crystals with such strongly damped phonons, it was typically a factor of 1.4 from the measured value, and mostly too low. None of those was a metal or a magnet, or held hydrogen."}, "notes": ["The crystal is taken as perfectly ordered, and any mixing of its elements on one kind of site, as in a solid solution, would usually lower the conductivity, and greatly if their masses differ widely.", "The conductivity is a mean over directions, for the perfect lattice as it is at 0 K, whether or not that survives to this temperature.", "The force constants were fitted to the forces in 118 randomly displaced supercells, with Born charges found by perturbation theory with PBEsol, on the crystal as relaxed in that.", "The forces are those of the antiferromagnetic state that was calculated, at 0 K. Heat that the spins carry is left out, and so is their scattering of phonons. That scattering would lower the lattice's part, above all where the spins are disordered. In our test at 300 K, MnF₂, MnO and MnTe, and NiO and Fe₂O₃ with a U, came out at 0.7 to 1.4 times their measured conductivities, but Cr₂O₃ at 3.4 times.", "The strongest bonds set the cubic forces' share, which says little of a loosely held atom.", "The carriers' medians are weighted by the heat that each mode carries, and that of the free path needn't be the product of the other two. These medians follow whichever modes still carry the heat, so more scattering can raise them.", "Branches are counted from the lowest at each wavevector.", "The phonons' mesh has 770 wavevectors, and a listed mode's share of the heat is that of all its equivalent wavevectors together. The modes nearest Γ also stand for the longer waves that the mesh misses, so their shares, and those of the lowest frequencies, depend on the mesh.", "Tunnelling between branches is in the conductivity, and is left out of the shares of the heat and of the medians.", "The grains' walls are taken to scatter every phonon. The values by axis within one grain have the bulk crystal's tunnelling.", "An element's sites are numbered in the order in which the structure lists them.", "The heat capacity and the diffusivity too are the vibrations' alone.", "Wavevectors q are in the reciprocal axes of the conventional cell. After ≡ comes the shortest equivalent one.", "The vibrations are calculated without spin–orbit coupling, which can shift them with such heavy atoms.", "The remaining notes are on the crystal's structure and ground state.", "The gap in r²SCAN is typically 20 to 30% too narrow, by our tests.", "r²SCAN can choose the wrong magnetic order, or give one to a crystal that really has none."], "caution": "Some of these results are doubtful; see the notes after them.", "values": {"conductivity_W_per_m_K": 2.4, "conductivity_by_axis_W_per_m_K": {"a": 2.9, "b": 2.0, "c": 2.6}, "principal_conductivities_W_per_m_K": [2.0, 2.2, 2.9], "isotopically_pure_conductivity_W_per_m_K": 2.4, "conductivity_in_100_nm_grains_W_per_m_K": 2.0, "conductivity_by_axis_within_one_100_nm_grain_W_per_m_K": {"a": 2.4, "b": 1.6, "c": 2.2}, "frequency_below_which_heat_is_carried_in_100_nm_grains_cm-1": {"50%": 68, "90%": 341}, "percent_of_heat_by_the_lowest_three_branches_in_100_nm_grains": 61, "lattice_thermal_diffusivity_mm2_per_s": 0.83, "isochoric_heat_capacity_MJ_per_m3_K": 2.87, "heat_carriers": {"median_free_path_nm": 11, "median_speed_km_per_s": 2.4, "median_lifetime_ps": 3.8, "percent_of_heat_capacity_that_carries_half_the_heat": 0.86}, "frequency_below_which_heat_is_carried_cm-1": {"50%": 57, "90%": 284}, "percent_of_heat_by_frequency_cm-1": {"0 to 50": 44, "50 to 100": 27, "100 to 150": 12, "150 to 200": 4, "200 to 250": 2, "250 to 300": 2, "300 to 350": 2, "350 to 400": 2, "400 to 450": 2, "over 450": 4}, "percent_of_heat_by_branch": {"1": 15, "2": 28, "3": 25, "4": 2, "5": 3, "6": 3, "7 to 36": 24}, "modes_that_carry_the_most_heat": [{"branch": 3, "at": "q = (0, 1/5, 0)", "equivalent_wavevectors": 2, "frequency_cm-1": 28, "speed_km_per_s": 4.7, "lifetime_ps": 31, "percent_of_heat": 3.6}, {"branch": 2, "at": "q = (1/7, 0, −1/11)", "equivalent_wavevectors": 2, "frequency_cm-1": 21, "speed_km_per_s": 3.0, "lifetime_ps": 47, "percent_of_heat": 2.7}, {"branch": 3, "at": "q = (1/7, 0, 0)", "equivalent_wavevectors": 2, "frequency_cm-1": 46, "speed_km_per_s": 5.2, "lifetime_ps": 15, "percent_of_heat": 2.7}, {"branch": 2, "at": "q = (1/7, 1/5, −1/11)", "equivalent_wavevectors": 4, "frequency_cm-1": 26, "speed_km_per_s": 2.8, "lifetime_ps": 29, "percent_of_heat": 2.4}, {"branch": 3, "at": "q = (1/7, 0, −1/11)", "equivalent_wavevectors": 2, "frequency_cm-1": 37, "speed_km_per_s": 5.3, "lifetime_ps": 12, "percent_of_heat": 2.0}, {"branch": 2, "at": "q = (1/7, 1/5, 0)", "equivalent_wavevectors": 4, "frequency_cm-1": 30, "speed_km_per_s": 2.9, "lifetime_ps": 23, "percent_of_heat": 2.0}, {"branch": 3, "at": "q = (0, 0, 1/11)", "equivalent_wavevectors": 2, "frequency_cm-1": 37, "speed_km_per_s": 4.8, "lifetime_ps": 12, "percent_of_heat": 2.0}, {"branch": 2, "at": "q = (0, 1/5, 1/11)", "equivalent_wavevectors": 4, "frequency_cm-1": 27, "speed_km_per_s": 2.6, "lifetime_ps": 24, "percent_of_heat": 1.9}], "heat_capacity_weighted_anharmonic_linewidth_percent_of_frequency": 5.3, "cubic_forces_at_classical_thermal_displacements_percent_of_harmonic": 22, "four_phonon_percent_of_heat_carrying_phonons_scattering": 11, "tunnelling_percent_of_conductivity": 19}, "structure": {"cell": {"a": 7.266, "b": 11.217, "c": 5.268, "beta": 130.63}, "sites": [["Gd", "4e", 0, 0.1359, 0.25], ["Bi", "4e", 0, 0.6015, 0.25], ["O", "8f", 0.1711, 0.2831, 0.6674], ["O", "8f", 0.2429, 0.4719, 0.2311]], "relaxed_in": "r²SCAN", "starting_structure": "a guess, made by putting other elements into another crystal's structure, and relaxing or resizing it with learned potentials"}, "ground_state": {"method": "r²SCAN", "program": "dft", "energy_above_hull_meV_per_atom": 6, "magnetic_order": "antiferromagnetic"}, "notes_on_the_results": {"notes": ["The direction of the lowest principal value lies along b.", "The conductivity would be 10% higher without four-phonon scattering, and unchanged in the relaxation-time approximation.", "Our own correction for the longest sound waves, which phono3py's mesh samples poorly, gives 11% of the conductivity.", "Tunnelling isn't calculated again for the mean values without four-phonon scattering, with one isotope of each element and in grains, but is held at 0.45 W/(m K).", "By the fitted force constants, the lowest optical mode at Γ is 93 cm⁻¹, moving the atoms mostly along b, with 58% of its kinetic energy on Bi and 32% on Gd; and the lowest mode of the waves that double the cell, at the zone-boundary point q = (1, 0, 0) ≡ (0, 1, 0), is 52 cm⁻¹, moving the atoms mostly along a, with 50% of its kinetic energy on Bi, 40% on Gd and 10% on O (10% on O1).", "At 600 K its phonons are strongly damped. Heat then also shifts their frequencies, which is left out, and can change the value by a third or more.", "A separate calculation of its harmonic spectrum, by frozen waves, found no imaginary mode at its own wavevectors.", "The remaining notes are on the crystal's structure and ground state.", "The crystal lies 6 meV per atom above another structure of this formula, one built by analogy with a form of PrBiO₄, in space group P2_1/c."]}, "run_times": {"this_property": ["Drawing of randomly displaced supercells: 2 s on 4 vCPUs (Intel Xeon).", "r²SCAN single point, 122 runs (spin-polarised): from 14 s (48 atoms, 2×2×2 k-mesh) to 2.4 min (60 atoms, 12 k-points) on 16 vCPUs, summing to 60 min.", "PBEsol single point, 3 runs (12 atoms, spin-polarised): from 17 s (60 k-points) to 50 s (256 k-points) on 4 vCPUs (AMD EPYC), summing to 1.8 min.", "PBEsol relaxation (12 atoms, 128 k-points, spin-polarised, 7 steps): 18 s on 16 vCPUs (AMD EPYC).", "PBEsol single point with band energies (12 atoms, 224 k-points, bands at 215 k-points, spin-polarised): 30 s on 16 vCPUs (AMD EPYC).", "PBEsol single point with band energies (12 atoms, 224 k-points, bands at 10 k-points, spin-polarised): 41 s on 4 vCPUs (AMD EPYC).", "PBEsol DFPT permittivity and Born charges with their ground state (12 atoms, 224 k-points, 256-point k-mesh for the field's response in a reduced basis, 1,600-point k-mesh for the sum of the electric susceptibility, spin-polarised): 5.8 min on 16 vCPUs (AMD EPYC).", "phono3py and FourPhonon, phonon Boltzmann transport with three-phonon scattering and randomly sampled four-phonon processes, after a fit of force constants to given forces (12 atoms, 770 three-phonon q-points): 8.4 min on 16 vCPUs (AMD EPYC).", "Together these used 20 vCPU-hours."]}}